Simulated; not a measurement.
{"formula": "K2NaInH6", "space_group": "Fm-3m", "property": "band gap", "method": {"name": "HSE06, without phonons or spin–orbit coupling, but for the values that name the coupling", "program": "dft", "known_error": "In our tests on 150 semiconductors to which it gave 1 to 4 eV, HSE06 missed the measured gap by 0.3 eV on average, and was up to about 1 eV too narrow in ionic ones."}, "structure": {"cell": {"a": 8.389}, "sites": [["K", "8c", 0.25, 0.25, 0.25], ["Na", "4a", 0, 0, 0], ["In", "4b", 0.5, 0.5, 0.5], ["H", "24e", 0.2676, 0, 0]], "relaxed_in": "r²SCAN", "starting_structure": "a calculated one from the Alexandria database"}, "values": {"band_gap_eV": 2.21, "gap_type": "indirect", "valence_top_at": "X", "conduction_bottom_at": "Γ", "least_direct_gap_eV": 2.63, "least_direct_gap_at": "Γ", "band_gap_with_spin_orbit_eV": 2.21}, "ground_state": {"method": "r²SCAN", "program": "dft", "energy_above_hull_meV_per_atom": 16, "band_gap_eV": 1.74, "magnetic_order": "none"}, "notes_on_the_results": {"notes": ["Spin–orbit coupling doesn't change the gap in r²SCAN on this structure, and so is taken not to change HSE06's."]}, "run_times": {"this_property": ["HSE06 single point (10 atoms, 4×4×4 k-mesh): 7 s on 16 vCPUs (Intel Xeon).", "r²SCAN+SOC single point with band energies (10 atoms, 4×4×4 k-mesh, with a search for the band edges over many further k-points): 5 s on 16 vCPUs (Intel Xeon).", "Together these used 3.2 vCPU-minutes.", "Of these, the runs added for a study of the band edges with spin–orbit coupling (methods run: r²SCAN+SOC) used 80 vCPU-seconds.", "A calculation may also rest on runs that weren't added for it."]}}